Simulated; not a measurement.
{"formula": "Na3Sr3GaP4", "space_group": "P6_3mc", "property": "spin–orbit splittings at the band edges", "method": {"name": "r²SCAN with spin–orbit coupling", "program": "dft", "known_error": "In our tests on 11 semiconductors with no atom heavier than tellurium, r²SCAN's split-off energies were typically 5% under the measured ones (in Carrier and Wei, arXiv:cond-mat/0403409), while its gaps are usually too narrow, and its spin splittings have had only one test against measurement (Sakano et al., arXiv:1205.3005)."}, "notes": ["The bands, and so the gap, were made self-consistent with spin–orbit coupling, with no atom moved."], "caution": "The crystal's structure or ground state is in some doubt; see the notes after the results.", "structure": {"cell": {"a": 9.335, "c": 7.356}, "sites": [["Na", "6c", 0.1342, 0.8658, 0], ["Sr", "6c", 0.4775, 0.5225, 0.3311], ["Ga", "2b", "1/3", "2/3", 0.7061], ["P", "2b", "1/3", "2/3", 0.0445], ["P", "6c", 0.1904, 0.8096, 0.6117]], "relaxed_in": "r²SCAN+rVV10", "starting_structure": "a measured one from the Crystallography Open Database"}, "values": {"r²SCAN_gap_without_the_coupling_eV": 1.07, "r²SCAN_gap_with_the_coupling_eV": 1.07, "valence_top_at": "Γ", "conduction_bottom_at": "Γ", "valence_spin_splitting_meV": 0, "valence_spin_splitting_coefficient_α_eV_Å": "under 0.05", "conduction_spin_splitting_meV": 0, "conduction_spin_splitting_coefficient_α_eV_Å": "under 0.05"}, "ground_state": {"method": "r²SCAN+rVV10", "program": "dft", "energy_above_hull_meV_per_atom": 0, "magnetic_order": "none"}, "notes_on_the_results": {"notes": ["Without the coupling, the valence edge at Γ has three levels within 224 meV. With it, the second pair of levels there lies 209 meV lower than the first, and the third 250 meV lower. The closest fit to one threefold level has a split-off energy of 57 meV. That doesn't count as a value, since unrelated levels can fit an energy so far under their spread by chance.", "Without the coupling, the conduction edge isn't a threefold level that lies clear of the other bands, so it gets no split-off energy.", "Spins at the valence edge: the band's two branches lie within 1 meV of each other. Near Γ they have no splitting that is linear in k, or one with a coefficient under 0.05 eV Å. The fit gives about 0.027, which is too small to be resolved here.", "Spins at the conduction edge: the band's two branches lie within 1 meV of each other. Near Γ they have no splitting that is linear in k, or one with a coefficient under 0.05 eV Å. The fit gives about 0.009, which is too small to be resolved here.", "The remaining notes are on the crystal's structure and ground state.", "At its size, the gap in r²SCAN+rVV10 is typically 20 to 40% too narrow, by our tests, and can be under half the real one."]}, "run_times": {"this_property": ["r²SCAN single point, 2 runs (22 atoms): 18 s (3×3×3 k-mesh) and 32 s (80 k-points) on 4 vCPUs (AMD EPYC).", "r²SCAN single point with band energies (22 atoms, 3×3×3 k-mesh, bands at 40 k-points): 34 s on 16 vCPUs (Intel Xeon).", "r²SCAN single point with band energies (22 atoms, 3×3×3 k-mesh, bands at 3 k-points): 20 s on 4 vCPUs (AMD EPYC).", "r²SCAN+SOC single point with band energies (22 atoms, 3×3×3 k-mesh, with a search for the band edges over many further k-points): 95 s on 16 vCPUs (AMD EPYC).", "Together these used 39 vCPU-minutes."]}}